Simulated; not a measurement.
{"formula": "SmPdP", "space_group": "P6_3/mmc", "property": "plasma frequency and Fermi velocity", "method": {"name": "r²SCAN", "program": "Our DFT code and BoltzTraP2 26.3.1", "known_error": "In our tests on 28 metals, its plasma frequencies missed the measured ones by 13% in the median and were mostly too high, most of all in the magnets Fe and FeSn, at 1.7 and 2.6 times the measured."}, "notes": ["BoltzTraP2 interpolated the bands from 6534 irreducible k-points. The sums over the Fermi surface are at 300 K, without spin–orbit coupling. The plasma frequency is Drude's, unscreened. All electrons are taken to have one mean free path λ, which isn't calculated. Correlations that make electrons heavier are left out.", "The remaining notes are on the crystal's structure and ground state.", "Sm is calculated as trivalent, with its 4f electrons held in the core, so their moment and levels are left out. Its PAW file is pslibrary's, regenerated with an added f projector that was set by agreement with VASP."], "structure": {"cell": {"a": 4.184, "c": 7.748}, "sites": [["Sm", "2a", 0, 0, 0], ["Pd", "2c", "1/3", "2/3", 0.25], ["P", "2d", "1/3", "2/3", 0.75]], "relaxed_in": "r²SCAN", "starting_structure": "a calculated one from the Materials Project"}, "values": {"plasma_frequency_eV": 2.81, "rms_fermi_velocity_1e5_m_per_s": 4.43, "resistivity_times_mean_free_path_1e-16_ohm_m2": 32.6, "lowest_plasma_frequency_eV": 1.7, "highest_plasma_frequency_eV": 3.22, "resistivity_times_mean_free_path_along_best_axis_1e-16_ohm_m2": 26.2, "resistivity_times_mean_free_path_along_worst_axis_1e-16_ohm_m2": 63.5}, "ground_state": {"method": "r²SCAN", "program": "our DFT code", "energy_above_hull_meV_per_atom": 0, "magnetic_order_without_4f_moments": "none"}, "notes_on_the_results": {"notes": ["The plasma frequency is 3.22 eV in the ab plane and 1.70 along c, with a root mean square of 2.81. On their own k-mesh, these sums have 0.30 states per eV and atom at the Fermi level.", "The resistivity times λ is 26.2 × 10⁻¹⁶ Ω m² in the ab plane and 63.5 along c, with a harmonic mean of 32.6."]}, "run_times": {"this_property": ["Our DFT code, r²SCAN single point with band energies, 2 runs (6 atoms, 500 k-points): 10 s (bands at 64 k-points) and 11 s (bands at 150 k-points) on 4 vCPUs (AMD EPYC).", "Our DFT code, r²SCAN single point with band energies, 13 runs (6 atoms, 500 k-points): from 7 s (bands at 320 k-points) to 16 s (bands at 1,634 k-points) on 16 vCPUs, summing to 2.4 min.", "BoltzTraP2, band interpolation and Boltzmann transport, 5 runs (6 atoms, 6 bands): from 4 s (150 irreducible k-points) to 59 s (2,392 irreducible k-points) on 4 vCPUs, summing to 81 s.", "BoltzTraP2, band interpolation and Boltzmann transport (6 atoms, 6 bands, 6,534 irreducible k-points): 5.0 min on 32 vCPUs (AMD EPYC).", "Together these used 3.4 vCPU-hours."]}}